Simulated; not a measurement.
{"formula": "LiBa2AlS4", "space_group": "P2_1/m", "property": "orbital make-up of the electronic states", "method": {"name": "r²SCAN+rVV10, with Löwdin's projections of the states", "program": "our DFT code", "known_error": "In our tests on 61 crystals, our DFT code and VASP agreed within 0.05 eV on a centre and 1 point on a share nine times in ten, but another choice of orbitals often changes a share by 10 to 60% of itself, and typically moves a centre by 0.1 eV, or by 0.3 for an early metal's d and 0.7 for a metal's p."}, "notes": ["Our DFT code projects the states on free atoms' orbitals, made orthogonal by Löwdin's method, and our own script averages over energy, so counts and shares are approximate.", "A shell's centre is the mean energy of the middle 80% of its filled states, over all its element's atoms, and its marks are the means around their 10% and 90% points. Its count includes its share of the bonds, so a formally empty shell has one too.", "Energies are from the valence-band top, and states are counted down to −17 eV. A shell may have gaps between its marks, so its centre is a mean and needn't be a level. Weight in a distant band can pull a mark far out, and the centre too.", "The shares of the highest filled and the lowest empty state are means over any states that are degenerate with them. Those within 0.3 eV can differ, since a flatter band nearby can outweigh that state.", "The rest of the states lies in shells that aren't named, such as most elements' outer s, or in no orbital, as between the atoms. Most metals' empty p shells aren't projected on, so their neighbours' counts and shares take in part of that weight.", "The empty d shell of Ba is projected on for the shares, and not for the counts.", "The d shell of Ba is wide enough to take in part of the neighbours' states, so its weight in the filled states can be too high.", "These states are calculated without spin–orbit coupling, which would split Ba 5p.", "The remaining notes are on the crystal's structure and ground state.", "The gap in r²SCAN+rVV10 is typically 20 to 30% too narrow, by our tests."], "structure": {"cell": {"a": 7.207, "b": 6.938, "c": 8.212, "beta": 106.55}, "sites": [["Li", "2e", 0.2179, 0.25, 0.3054], ["Ba", "2e", 0.741, 0.25, 0.4355], ["Ba", "2e", 0.7604, 0.25, 0.9406], ["Al", "2e", 0.2203, 0.25, 0.8028], ["S", "2e", 0.3911, 0.25, 0.0807], ["S", "2e", 0.3998, 0.25, 0.6157], ["S", "4f", 0.0128, 0.0027, 0.7465]], "relaxed_in": "r²SCAN+rVV10", "starting_structure": "a calculated one from the Open Quantum Materials Database"}, "values": {"filled_shells": {"Ba 5p": {"electrons_per_atom": 6.0, "centre_eV": -11.81, "lower_mark_eV": -12.7, "upper_mark_eV": -10.8}, "Al 3p": {"electrons_per_atom": 1.7, "centre_eV": null, "lower_mark_eV": null, "upper_mark_eV": -2.2}, "S 3p": {"electrons_per_atom": 5.2, "centre_eV": -1.54, "lower_mark_eV": -3.4, "upper_mark_eV": -0.5}}, "shares_within_0.3_eV_of_the_valence_band_top_percent": {"S 3p": 95, "Ba 5d": 3, "the rest": 3}, "shares_within_0.3_eV_of_the_conduction_band_bottom_percent": {"Ba 5d": 82, "Al 3p": 6, "S 3p": 4, "the rest": 8}, "shares_of_the_highest_filled_state_percent": {"S 3p": 97, "Ba 5d": 1, "the rest": 2}, "shares_of_the_lowest_empty_state_percent": {"Ba 5d": 84, "Al 3p": 6, "S 3p": 3, "the rest": 7}}, "ground_state": {"method": "r²SCAN+rVV10", "program": "our DFT code", "energy_above_hull_meV_per_atom": 0, "magnetic_order": "none"}, "notes_on_the_results": {"notes": ["Part of Al 3p lies far down, among the s bands, which pull its lower mark down to −12.4 eV, and can pull its centre too, which comes out at −6.19 eV, so neither is given as a value.", "The highest energy at which Ba 5p holds most of the states is −11.53 eV, with no empty range between that and the next filled states."]}, "run_times": {"this_property": ["Our DFT code, r²SCAN+rVV10 single point with density of states, 2 runs (16 atoms, 4×4×4 k-mesh, 448-point k-mesh for the density of states): 37 s each on 16 vCPUs (AMD EPYC).", "Of these, the runs added for the analysis of the shells (methods run: r²SCAN+rVV10) used 9.9 vCPU-minutes.", "Of these, the runs added for the analysis of the band edges (methods run: r²SCAN+rVV10) used 9.9 vCPU-minutes.", "A calculation may also rest on runs that weren't added for it."]}}